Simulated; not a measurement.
{"fragment": "CH3OH", "formula": "CH4O", "covered_by": "(EtCp)*, 3 in the cell, or 1.9 a nm²", "abbreviations": {"EtCp": "ethylcyclopentadienyl, C7H9"}, "face": "Ru(0001)", "about": "Part of a network of reactions for the thermal atomic layer deposition of Ru on itself. The slab was cut from the crystal at rev-vdW-DF2's lattice (a = 2.711, c = 4.276 Å), and is 6.4 Å thick, with its lowest 50% of atoms held. In rev-vdW-DF2's tests of this slab with Cl, CO and an adatom, a finer k-mesh than the energies' moved an energy of adsorption by up to 0.01 eV (0.5%), a wider cell (where the site was the same) by 0.01 eV (0.6%), and more held layers by 0.07 eV (3.3%), where the percentages are of those energies' mean size.", "method": "Plane-wave PAW DFT in our DFT code. rev-vdW-DF2 made the structures and vibrations, from starts that learned potentials proposed, and r²SCAN+rVV10, optB88-vdW and RPBE are single points on those structures. optB88-vdW is close kin to rev-vdW-DF2, so their agreement shows little. RPBE has no dispersion, so it binds large fragments too weakly, to the slab and to each other. A star marks what is adsorbed. Energies are electronic, with no zero-point energy unless they say so. PET-MAD ran with D3 dispersion. The slab is Ru100, with its lowest 50 atoms held, in a cell of 1.59 nm² by 25 Å, with a dipole correction. Its k-mesh is 2×2 shifted for structures and 3×3 shifted for energies, which are extrapolated from a Gaussian smearing of 0.2 eV. Each energy had a search for lower electronic states. rev-vdW-DF2's also tested for a magnet, and the other methods have spin only where it found one. In a bond or a structure the slab's atoms are marked (s) and the layer's (l), and z is from the slab's highest atom under the layer alone. Atoms count as bonded within 1.22 times the sum of their covalent radii plus 0.1 Å, and hollows of different stacking aren't told apart. Wavenumbers are with the slab held still, so by the reduced mass the stretch of a bond to one of its atoms is too low, by up to about half where that atom is much the lighter. The layer is held still too, so the stretch of a heavy atom's bond to one of its light atoms can be several times too low. The layer's copies are spectators, and whatever the equation names is added to them. Every structure has that same count, which stay whole on the slab but are arranged anew, and its energy is taken against the layer alone, as its own search arranged it, which needn't be the lowest way. What is added can squeeze the spectators into the rest of a small cell, which can cost more than on a wide face at this coverage. Only a metal atom that is added, bare or in a complex, may bond to spectators, and not if one of its ligands is their like. Any other bond to one counts as another species, and so as another step. Whether such a layer would form, or last at a process's temperature, isn't tested here.", "the_layer_alone_in_rev-vdW-DF2": {"copies_by_their_bonds": {"C to 1 Ru (×4); C to 2 Ru": 2, "C to 1 Ru (×5)": 1}}, "known_errors": ["Against 9 binding energies of H, O and small molecules on Ru, Rh and Ir, derived from measurements, the mean absolute error was 0.33 eV (29% of the mean size) in rev-vdW-DF2, 0.49 (43%) in r²SCAN+rVV10, 0.33 (29%) in optB88-vdW and 0.29 (25%) in RPBE. In rev-vdW-DF2, all of them were too strong. RPBE's error is mostly that of NH₃ and two alkanes, which it binds too weakly or not at all. In rev-vdW-DF2, 7 differences between them of over 0.2 eV (0.61 on average) were 25% off, and 100% had the right sign. So rev-vdW-DF2 missed our pass mark (0.2 eV and 25%, with differences under 50% off and 85% right in sign). Trends between faces are barely tested. No measured case had a halogen, a precursor or a large ligand, or was on Mo or a compound.", "That check is of clean faces. Among spectators only two values were checked, water's binding among O on Ru and CO's barrier to burning among O on Rh (with 0.44 of a layer, against the measured 0.5), and the mean absolute error was 0.18 eV (20% of the mean size) in rev-vdW-DF2, 0.33 (37%) in r²SCAN+rVV10, 0.18 (21%) in optB88-vdW and 0.27 (30%) in RPBE. These are too few for a pass.", "A lower arrangement may exist. A fragment that is no step's reactant has seldom had such a start.", "Of 161 random states and tops on covered faces, a search twice as long from another seed found one lower by over 0.1 eV for 29 (18%), by 1.12 eV at most, and only a higher one for 25. It found one for 1 of the 2 that had none.", "In 14 random cases with no spin in the narrower cells, VASP's r²SCAN+rVV10 gave the saddles' heights over their two ends within 0.008 eV of this program's on average (1.0% of their mean size), and 0.04 eV at worst."], "search": "The learned potential PET-MAD relaxed 73 starts, and then 32 changes to the lowest. Another learned potential relaxed the lowest again. DFT relaxed 4 of the proposed structures.", "reaction": "CH3OH(g) → CH3OH*", "its_energy_eV": {"covered": {"rev-vdW-DF2": -0.55, "r²SCAN+rVV10": -0.62, "optB88-vdW": -0.64, "RPBE": 0.02, "range": "0.66 eV, 144% of their mean size (0.09 eV without RPBE)", "signs": "too near zero to tell"}, "clean": {"rev-vdW-DF2": -0.76, "r²SCAN+rVV10": -0.92, "optB88-vdW": -0.78, "RPBE": -0.12}}, "rise_from_the_clean_face_eV": {"rev-vdW-DF2": 0.21, "r²SCAN+rVV10": 0.29, "optB88-vdW": 0.15, "RPBE": 0.14, "range": "0.15 eV, 76% of their mean size (0.14 eV without RPBE)", "signs": "agree"}, "in_rev-vdW-DF2": {"bonded": "no bond to the slab", "bonded_on_the_clean_face": "O to 1 Ru", "bonds_to_the_slab_Å": "none, and the nearest contact is 2.64 Å", "own_bonds_Å": {"C1–H2": 1.11, "C1–H3": 1.11, "C1–H4": 1.1, "C1–O5": 1.43, "O5–H6": 0.99}, "bader_charge_e": -0.1, "bader_charges_e": {"C1": 0.49, "H2": -0.01, "H3": -0.01, "H4": 0.01, "O5": -1.07, "H6": 0.5}, "work_function_eV": {"the_layer_alone": 3.76, "with_it": 3.87}, "wavenumbers_cm-1": "45 71 73 112 124 128 555 1007 1046 1137 1323 1413 1426 1449 2857 2910 3004 3264", "to_the_nearest_spectators_Å": ["O5–H(l) 2.32", "O5–H(l) 2.61", "H3–H(l) 2.79"], "structure_Å": "C1 0.00 0.00 3.58; H2 1.08 -0.10 3.38; H3 -0.51 -0.82 3.03; H4 -0.18 -0.12 4.66; O5 -0.50 1.28 3.21; H6 -0.42 1.37 2.23; H(l) -2.50 0.41 2.43; H(l) 1.91 2.09 2.65; H(l) 0.47 -3.27 2.14"}, "notes": ["Some of the clean face's values are from a cell of another width.", "CH3OH* is bound differently on the clean face (O to 1 Ru), so the two faces' values are of unlike states."], "run_times": ["a search for a fragment's layers with the learned potential PET-MAD (244 atoms): 4,527 s on 16 vCPUs (AMD EPYC).", "anneals by molecular dynamics, and relaxations with a learned potential, and not DFT (148 atoms): 138 s on one shared H100.", "relaxations with a learned potential, and not DFT, 2 runs (148 to 154 atoms): 2 s each on one shared H100.", "rev-vdW-DF2 relaxation of a slab in our DFT code, 8 runs (148 to 154 atoms): 359 to 856 s each on 16 vCPUs (AMD EPYC, Intel Xeon).", "rev-vdW-DF2 single point on a slab in our DFT code, with a search for lower electronic states, 5 runs (148 to 154 atoms): 71 to 1,078 s each on 16 vCPUs (AMD EPYC, Intel Xeon).", "a search for a fragment's poses with the learned potential PET-MAD (106 atoms): 218 s on 16 vCPUs (AMD EPYC).", "a search for a fragment's poses among spectators with the learned potential PET-MAD (154 atoms): 660 s on 16 vCPUs (AMD EPYC).", "r²SCAN+rVV10 single point on a slab in our DFT code, with a search for lower electronic states, 2 runs (148 to 154 atoms): 371 to 502 s each on 16 vCPUs (AMD EPYC, Intel Xeon).", "optB88-vdW single point on a slab in our DFT code, with a search for lower electronic states, 2 runs (148 to 154 atoms): 132 to 160 s each on 16 vCPUs (AMD EPYC, Intel Xeon).", "RPBE single point on a slab in our DFT code, with a search for lower electronic states, 2 runs (148 to 154 atoms): 90 to 97 s each on 16 vCPUs (AMD EPYC).", "rev-vdW-DF2 force constants of an adsorbate by finite differences in our DFT code (154 atoms): 1,446 s on 16 vCPUs (Intel Xeon)."]}